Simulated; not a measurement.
{"formula": "Sr3AlO", "space_group": "Pm-3m", "property": "magnetic ground state among collinear orders", "method": {"name": "r²SCAN+rVV10", "program": "dft", "known_error": "On metals with no moment on V to Ni or in an f shell in our tests, it told rightly whether a magnet has a net moment or is an antiferromagnet in 4 of 7, gave moments to 7 of 18 that have no magnetic order, and made weak magnets' moments several times too large. Its competing phases and elements may have used one too. Put on one zero, their energies agreed within 0.13 meV per atom in nine of ten, but about one magnetic run in fifty ended in another state."}, "notes": ["The moments are spins alone, and a site's is that within a sphere whose radius is about 0.4 of its atom's shortest bond.", "r²SCAN+rVV10 can give a metal moments that are too large, or that the real one lacks, and can choose the wrong order."], "caution": "Some of these results are doubtful; see the notes after them.", "values": {"magnetic_order": "antiferromagnetic", "kind_of_order_is_decided_in_this_method": true, "net_moment_μB_per_formula_unit": 0.0, "site_moments_μB": {"Al": [0.29, -0.29]}, "list_of_orders": [{"order": "parallel spins", "energy_meV_per_magnetic_atom": 0}, {"order": "the ground state's order (spins opposed in 1/6 of the Al–Al pairs at 5.15 Å)", "energy_meV_per_magnetic_atom": 1.1}, {"order": "spins opposed in 1/3 of the Al–Al pairs at 5.15 Å", "energy_meV_per_magnetic_atom": 19.7}, {"order": "no moments", "energy_meV_per_magnetic_atom": 30}]}, "structure": {"cell": {"a": 5.149}, "sites": [["Sr", "3c", 0, 0.5, 0.5], ["Al", "1a", 0, 0, 0], ["O", "1b", 0.5, 0.5, 0.5]], "relaxed_in": "r²SCAN+rVV10", "starting_structure": "a calculated one from the Alexandria database"}, "ground_state": {"method": "r²SCAN+rVV10", "program": "dft", "energy_above_hull_meV_per_atom": 14}, "notes_on_the_results": {"notes": ["By their coarse meshes of k-points, the list's energies can be several meV off.", "Spins are opposed in 1/6 of the Al–Al pairs at 5.15 Å and in 1/3 at 7.28 Å. The spins form (100) layers 5.1 Å apart, two up and two down.", "This is the lowest state found from six collinear starts. The list's distances and energies, per Al, are from rougher runs with fewer k-points, on the structure relaxed from parallel spins. With the two compared states relaxed and with the full k-points, this state lies 10.4 meV per Al below parallel spins.", "In its magnetic order, a distortion strains the crystal by up to 1.5% and shifts atoms by up to 0.01 Å, which is averaged out in the structure that is given."]}}